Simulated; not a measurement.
{"formula": "C18H32Cl2N2O4", "space_group": "P-1", "property": "Bader charges", "method": {"name": "r²SCAN+rVV10, with Bader's analysis of the density", "program": "our DFT code", "known_error": "In our tests on over 100 crystals, our DFT code's and VASP's mean charges of an element differed by 0.01 e in the median, and by about 0.3 e at most, in perchlorates, where our DFT code's match a calculation with all the electrons."}, "notes": ["Sites are numbered by element in the order of the structure's list, and are given only where an element's atoms differ by 0.05 e or more.", "A Bader charge is not an oxidation state: in a salt it's usually smaller, and in an alloy it also counts how the atoms share the space.", "Our own script averages the atoms' charges, and gives any maximum of the density on a bond between two like atoms of a non-metal or metalloid to those atoms."], "caution": "The crystal's structure or ground state is in some doubt; see the notes after the results.", "values": {"mean_charges_e": {"C": 0.29, "H": 0.07, "O": -1.21, "N": -1.07, "Cl": -0.27}, "charges_of_unlike_sites_e": {"C1": 0.9, "C2": 0.28, "C3": 0.95, "C4": -0.03, "C5": 0.0, "C6": 0.27, "C7": -0.04, "C8": -0.03, "C9": 0.29, "H1": 0.07, "H2": 0.06, "H3": 0.04, "H4": 0.52, "H5": 0.03, "H6": 0.04, "H7": 0.0, "H8": 0.03, "H9": 0.07, "H10": 0.06, "H11": 0.02, "H12": 0.04, "H13": 0.06, "H14": 0.07, "H15": 0.04, "H16": 0.03}, "mean_basin_volumes_Å3": {"C": 8.7, "H": 5.9, "O": 16.0, "N": 8.4, "Cl": 29.8}}, "structure": {"cell": {"a": 7.435, "b": 8.564, "c": 9.1, "alpha": 64.23, "beta": 70.62, "gamma": 81.43}, "sites": [["C", "2i", 0.0435, 0.1752, 0.3672], ["C", "2i", 0.0509, 0.2673, 0.9064], ["C", "2i", 0.1325, 0.865, 0.4722], ["C", "2i", 0.1442, 0.7598, 0.0969], ["C", "2i", 0.1604, 0.0375, 0.3478], ["C", "2i", 0.1894, 0.3489, 0.591], ["C", "2i", 0.3014, 0.1837, 0.6017], ["C", "2i", 0.3433, 0.5321, 0.8441], ["C", "2i", 0.3582, 0.4247, 0.7452], ["H", "2i", 0.0395, 0.3191, 0.9995], ["H", "2i", 0.0459, 0.3423, 0.5872], ["H", "2i", 0.1329, 0.1468, 0.9401], ["H", "2i", 0.0942, 0.5138, 0.7119], ["H", "2i", 0.139, 0.8326, 0.1711], ["H", "2i", 0.2156, 0.636, 0.1486], ["H", "2i", 0.2242, 0.0688, 0.7062], ["H", "2i", 0.2324, 0.8323, 0.9663], ["H", "2i", 0.2581, 0.4608, 0.4771], ["H", "2i", 0.2658, 0.4658, 0.9794], ["H", "2i", 0.2757, 0.657, 0.788], ["H", "2i", 0.3257, 0.1698, 0.483], ["H", "2i", 0.4248, 0.2987, 0.7985], ["H", "2i", 0.4406, 0.1859, 0.6163], ["H", "2i", 0.4418, 0.4935, 0.613], ["H", "2i", 0.487, 0.5579, 0.8351], ["O", "2i", 0.0715, 0.3313, 0.2652], ["O", "2i", 0.2379, 0.7406, 0.4635], ["N", "2i", 0.1683, 0.3944, 0.7378], ["Cl", "2i", 0.3645, 0.0837, 0.1715]], "relaxed_in": "r²SCAN+rVV10", "starting_structure": "a measured one from the Crystallography Open Database"}, "ground_state": {"method": "r²SCAN+rVV10", "program": "our DFT code", "energy_above_hull_meV_per_atom": 180, "magnetic_order": "none"}, "notes_on_the_results": {"notes": ["The remaining notes are on the crystal's structure and ground state.", "Its volume ends 5% smaller than in the measured structure from which it began. The calculation leaves out thermal and zero-point expansion.", "In our tests on crystals of molecules, so narrow a gap in r²SCAN+rVV10 was typically 25 to 40% narrower than HSE06's, which may itself be too narrow."]}, "run_times": {"this_property": ["Our DFT code, r²SCAN+rVV10 single point with Bader charges (58 atoms, 80 k-points): 37 s on 16 vCPUs (AMD EPYC)."]}}